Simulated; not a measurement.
{"formula": "Ge4SeS3", "space_group": "P-1", "property": "a dopant's or impurity's charge states, levels and formation energy", "of": {"defect": "Br on Se's site"}, "series": ["Guests on Se's site in Ge4SeS3 (P-1)", "Br on Se's site in different crystals"], "results": {"r²SCAN+rVV10": {"method": {"name": "r²SCAN+rVV10 supercell at one k-point, searched from several starting structures in PBEsol, corrected for its size, and set against HSE06's band edges, with the energies of the states that are stable or nearly so from a larger supercell of 144 atoms at four k-points", "program": "VASP 6.6.1 for the supercells and the alignment of the band edges, and our DFT code for the host's permittivities, gap in HSE06 and competing phases, with our own scripts for the search, the relaxations and the size correction", "known_error": "As it's run here, 16 levels of single donors were 0.12 eV from measured ones on average, or 39% of their mean depth. It gave no value for 4 more, which may be the harder ones. The tests of the method as it's run here weren't blind: the calculation, and our rules for which values count, were refined after results on those cases had been seen, though nothing was fitted to them. With earlier builds and no larger supercell, a blind test missed our pass mark on 20 donors, whose depths were 0.15 eV from measured ones on average (75% of the mean depth). Formation energies were checked only for 8 interstitial 3d metals in Si, and were 0.43 eV (16%) from measured ones on average, and mostly too low.", "formation_energies": "They are VASP's, all raised by 0.01 eV, which is our DFT code's difference from it on single points at a charge of +1, each with its own elements. That is because VASP's PAW files here are lighter."}, "values": {"host_band_gap_in_HSE06_eV": 1.62, "stable_charges": [1, 0], "further_charges_may_be_stable": true, "transition_levels": [{"charges": "+1/0", "above_valence_band_eV": 1.58, "below_conduction_band_eV": 0.03, "kind": "probably a shallow donor"}], "formation_energy_with_fermi_level_at_valence_band_top_eV": {"+1": 0.22, "0": 1.8}, "formation_energy_with_fermi_level_in_mid_gap_eV": 1.03, "growth_for_these_energies": {"favours_the_defect": "most", "chemical_potentials_from_elements_at_0_K_eV": {"Br": -1.08, "Se": -0.48}, "in_equilibrium_with": ["the phases into which the crystal would decompose, in its place", "Br₂ gas at 1000 K and 1 bar", "elemental Ge", "solid GeSe from Alexandria"]}, "unpaired_electrons": {"+1": 0, "0": 1}}, "bader_charges": {"method": "Bader's partition of r²SCAN+rVV10's density in our DFT code, on VASP's structures and spins, in units of e. They are usually much smaller than formal charges.", "by_the_cell's_charge": {"+1": {"guest": -0.5, "atom_that_it_replaces": -0.68, "nearest_neighbours": [{"element": "Ge", "count": 3, "mean_charge": 0.87, "in_the_perfect_crystal": 0.8}]}, "0": {"guest": -0.52, "atom_that_it_replaces": -0.68, "nearest_neighbours": [{"element": "Ge", "count": 3, "mean_charge": 0.83, "in_the_perfect_crystal": 0.8}]}}}, "second_code": {"method": "Our DFT code repeated the stable states in r²SCAN+rVV10 as single points on VASP's structures and spins, with its own PAW files and its own energies of the elements. It then searched each for a lower electronic state, with the spin free and the atoms held. The structures, the band edges, any change in a larger supercell and any hydrogen-like estimate are taken from the first calculation, so those aren't checked.", "levels_above_valence_band": {"(+1/0)": {"VASP_eV": 1.58, "dft_eV": 1.59, "difference_as_percent_of_the_gap": 0.7}}, "formation_energy_from_the_elements_in_mid_gap": {"VASP_eV": 0.43, "dft_eV": 0.43, "difference_as_percent": 1.2}, "search_by_charge": {"+1": "It found no state more than 0.05 eV lower.", "0": "It found no state more than 0.05 eV lower."}}}, "HSE06": {"method": {"name": "HSE06 supercell at one k-point, with the atoms relaxed from where r²SCAN+rVV10 left them after a search in PBEsol, and corrected for its size, with r²SCAN+rVV10's changes of energy in a larger supercell of 144 atoms at four k-points", "program": "Our DFT code, after the semilocal runs in VASP 6.6.1, with our own scripts for the search, the relaxations and the size correction", "known_error": "As it's run here, 19 levels of single donors were 0.10 eV from measured ones on average, or 32% of their mean depth. It gave no value for 1 more, which may be the harder ones. The tests of the method as it's run here weren't blind: the calculation, and our rules for which values count, were refined after results on those cases had been seen, though nothing was fitted to them. With an earlier build of VASP, no larger supercell and the atoms held, a blind test missed our pass mark on 20 donors, whose depths were 0.13 eV from measured ones on average (59% of the mean depth)."}, "values": {"host_band_gap_eV": 1.64, "stable_charges": [1, -1], "further_charges_may_be_stable": true, "transition_levels": [{"charges": "+1/-1", "above_valence_band_eV": 1.48, "below_conduction_band_eV": 0.15}]}}, "DD-RSH-CAM": {"method": {"name": "DD-RSH-CAM supercell at one k-point, with the atoms relaxed from where r²SCAN+rVV10 left them after a search in PBEsol, and corrected for its size, with r²SCAN+rVV10's changes of energy in a larger supercell of 144 atoms at four k-points", "program": "Our DFT code, after the semilocal runs in VASP 6.6.1, with our own scripts for the search, the relaxations and the size correction", "known_error": "As it's run here, 20 levels of single donors were 0.15 eV from measured ones on average, or 50% of their mean depth, and mostly too deep. The tests of the method as it's run here weren't blind: the calculation, and our rules for which values count, were refined after results on those cases had been seen, though nothing was fitted to them. With an earlier build of VASP, no larger supercell and the atoms held, a blind test missed our pass mark on 17 donors, whose depths were 0.19 eV from measured ones on average (79% of the mean depth)."}, "values": {"host_band_gap_eV": 1.57, "stable_charges": [1, 0], "further_charges_may_be_stable": true, "transition_levels": [{"charges": "+1/0", "above_valence_band_eV": 1.42, "below_conduction_band_eV": 0.15, "doubt": "One of its states may have a widely spread carrier, so it is less sure"}]}}}, "formation_energy_from_the_elements_in_mid_gap": {"about": "The guest comes from its element at 0 K, and any atom that it replaces returns to its own, so no compound limits their chemical potentials. The Fermi level is in the middle of HSE06's gap, and each method has its own lowest charge there. The elements have r²SCAN's structures and magnetic orders in each method, but for weak moments and moves worth under 0.05 eV, and any change that r²SCAN found in a larger supercell is added in each. Unless it's noted otherwise, the r²SCAN and rev-vdW-DF2 values are VASP's, shifted by our DFT code's difference from it on single points in r²SCAN. The HSE06 value comes from the same code and supercells as its levels, with no dispersion forces. The rev-vdW-DF2 value comes from single points in VASP on r²SCAN's structures and spins, at each charge within 0.5 eV of the lowest in r²SCAN. HSE06's and rev-vdW-DF2's formation energies haven't been checked against measurements.", "r²SCAN+rVV10": {"program": "VASP, shifted towards our DFT code", "charge": 1, "energy_eV": 0.43}, "HSE06": {"program": "our DFT code", "charge": 1, "energy_eV": 0.41, "by_charge_with_fermi_level_at_valence_band_top_eV": {"+1": -0.41, "−1": 2.56}}, "rev-vdW-DF2": {"program": "VASP, shifted towards our DFT code", "charge": 1, "energy_eV": 0.3}, "agreement": {"on_the_sign": "they agree", "spread_as_percent_of_the_mean_size": 34}}, "explaining_quantities": {"about": "These are for the first supercell, and the charges that came out stable, except those whose energy is only an estimate. Each functional relaxes from the last one's structure, and stops once it's predicted to gain under 8 meV more (16 in r²SCAN, after its first step), so distances may be a few hundredths of an Å off its own minimum, or still the last one's. One k-point can split bonds that should be equal, by as much as 6% for a soft centre in a narrow gap, and so a splitting of that size doesn't show a real distortion. A guest's move off its site may be false too. Orbitals are Kohn–Sham ones at the supercell's one k-point, which misses the band edges, and count from that functional's own valence-band top with no correction for the cell's charge, so they aren't transition levels. The nearest atoms needn't all be bonded.", "host_band_edges_on_r²SCAN+rVV10's_structure_with_the_mean_potentials_aligned": {"r²SCAN+rVV10": {"valence_band_top_eV": 0.0, "conduction_band_bottom_eV": 1.24}, "HSE06": {"conduction_band_bottom_eV": 1.43}}, "host_static_permittivity_in_r²SCAN_principal_values": [16.8, 17.2, 20.9], "r²SCAN+rVV10": {"moments_and_shares": "within VASP's atomic spheres", "nearest_atoms_of_the_replaced_atom_Å": {"Ge": [2.54, 2.55, 2.57]}, "by_charge": {"+1": {"nearest_atoms_Å": {"Ge": [2.65, 2.69, 3.1]}, "guest_off_its_site_Å": 0.07, "largest_move_of_a_host_atom_Å": 0.6, "the_cell's_moment_μB": 0, "highest_filled_orbital": {"eV": -0.24, "percent_on_the_guest": 0}, "lowest_empty_orbital": {"eV": 1.28, "percent_on_the_guest": 2}}, "0": {"nearest_atoms_Å": {"Ge": [2.65, 2.77, 3.07]}, "guest_off_its_site_Å": 0.05, "largest_move_of_a_host_atom_Å": 0.56, "the_cell's_moment_μB": 1, "moment_on_the_guest_μB": 0.01, "highest_filled_orbital": {"eV": 1.14, "percent_on_the_guest": 3}, "lowest_empty_orbital": {"eV": 1.24, "percent_on_the_guest": 2}}}}, "HSE06": {"moments_and_shares": "Hirshfeld's and Voronoi's, in our DFT code", "nearest_atoms_of_the_replaced_atom_Å": {"Ge": [2.54, 2.55, 2.56]}, "by_charge": {"+1": {"nearest_atoms_Å": {"Ge": [2.65, 2.68, 3.12]}, "guest_off_its_site_Å": 0.06, "largest_move_of_a_host_atom_Å": 0.61, "the_cell's_moment_μB": 0, "highest_filled_orbital": {"eV": -0.25, "percent_on_the_guest": 0}, "lowest_empty_orbital": {"eV": 1.69, "percent_on_the_guest": 2}}, "-1": {"nearest_atoms_Å": {"Ge": [2.52, 3.08, 3.23]}, "guest_off_its_site_Å": 0.09, "largest_move_of_a_host_atom_Å": 0.67, "the_cell's_moment_μB": 0, "highest_filled_orbital": {"eV": 0.82, "percent_on_the_guest": 2}, "lowest_empty_orbital": {"eV": 1.69, "percent_on_the_guest": 1}}}}, "DD-RSH-CAM": {"moments_and_shares": "Hirshfeld's and Voronoi's, in our DFT code", "nearest_atoms_of_the_replaced_atom_Å": {"Ge": [2.54, 2.55, 2.57]}, "by_charge": {"+1": {"nearest_atoms_Å": {"Ge": [2.65, 2.69, 3.13]}, "guest_off_its_site_Å": 0.06, "largest_move_of_a_host_atom_Å": 0.61, "the_cell's_moment_μB": 0, "highest_filled_orbital": {"eV": -0.24, "percent_on_the_guest": 0}, "lowest_empty_orbital": {"eV": 1.64, "percent_on_the_guest": 2}}, "0": {"nearest_atoms_Å": {"Ge": [2.65, 2.78, 3.09]}, "guest_off_its_site_Å": 0.05, "largest_move_of_a_host_atom_Å": 0.56, "the_cell's_moment_μB": 1, "moment_on_the_guest_μB": 0.03, "highest_filled_orbital": {"eV": 1.21, "percent_on_the_guest": 3}, "lowest_empty_orbital": {"eV": 1.59, "percent_on_the_guest": 2}}, "-1": {"is_settled": false, "nearest_atoms_Å": {"Ge": [2.53, 3.1, 3.23]}, "guest_off_its_site_Å": 0.09, "largest_move_of_a_host_atom_Å": 0.66, "the_cell's_moment_μB": 0, "highest_filled_orbital": {"eV": 0.77, "percent_on_the_guest": 2}, "lowest_empty_orbital": {"eV": 1.65, "percent_on_the_guest": 1}}}}}, "structure": {"host": {"relaxed_in": "r²SCAN+rVV10", "relaxed_by": "our DFT code", "cell": {"a": 5.773, "b": 5.773, "c": 11.269, "alpha": 101.96, "beta": 101.63, "gamma": 101.46}, "sites": [["Ge", "2i", 0.1141, 0.2519, 0.1172], ["Ge", "2i", 0.2436, 0.6238, 0.6297], ["Ge", "2i", 0.2426, 0.8629, 0.371], ["Ge", "2i", 0.3783, 0.2491, 0.8775], ["Se", "2i", 0.299, 0.2985, 0.3499], ["S", "2i", 0.1939, 0.2135, 0.657], ["S", "2i", 0.2077, 0.6946, 0.1495], ["S", "2i", 0.2966, 0.8087, 0.8512]], "starting_structure": "an ordered model of a disordered alloy, made by putting other elements into a structure from the Materials Project or the Crystallography Open Database and relaxing it with the learned potential PET-OMat"}, "defect_in_r²SCAN+rVV10": {"supercell_vectors_Å": [[2.353, -11.303, 0.0], [-11.546, -0.059, -0.001], [-3.515, 2.827, -10.665]], "the_16_nearest_atoms_from_the_guest_by_charge_Å": {"+1": [["Ge", 0.14, -2.63, 0.25], ["Ge", 2.65, 0.4, 0.25], ["Ge", -0.8, 0.59, -2.94], ["Ge", -3.34, 0.44, 0.27], ["Ge", -1.15, 3.17, 0.29], ["S", 2.85, -0.04, -2.11], ["Ge", -1.41, 1.07, 3.08], ["S", 0.6, -2.83, -2.1], ["S", 2.34, 2.76, -0.01], ["S", -0.65, 2.89, -2.1], ["S", -2.23, -2.87, -0.03], ["S", -3.0, -0.02, -2.12], ["Se", 1.11, 1.42, 3.28], ["S", -1.23, -1.33, 3.35], ["Ge", 2.19, -1.71, 3.05], ["Ge", 1.77, 3.2, -2.38]], "0": [["Ge", 0.18, -2.63, 0.26], ["Ge", 2.72, 0.38, 0.3], ["Ge", -0.73, 0.57, -2.93], ["Ge", -3.26, 0.4, 0.31], ["Ge", -1.09, 3.15, 0.28], ["Ge", -1.39, 1.09, 3.04], ["S", 0.63, -2.82, -2.1], ["S", 2.9, -0.03, -2.09], ["S", -2.21, -2.87, -0.04], ["S", -2.94, -0.02, -2.12], ["S", 2.38, 2.75, 0.0], ["S", -0.61, 2.9, -2.12], ["Se", 1.15, 1.42, 3.27], ["S", -1.2, -1.31, 3.32], ["Ge", 2.21, -1.68, 3.0], ["Ge", 1.81, 3.19, -2.37]]}}}, "notes": {"on all the methods": ["Charges from +1 to −1 were calculated, in a supercell of 64 atoms whose images lie 11.5 Å apart. There, at one mean-value k-point, away from Γ, VASP relaxed 35 defect structures with PBEsol, and then, with r²SCAN+rVV10, the best at each charge that the defect held. A relaxation stops, often at its first step in the second functional, once it is predicted to gain under 4 meV more in the first or 8 meV in the second (16 after its first step), and that gain is counted. One that runs out of steps may have up to 50 meV left. The size correction (after Kumagai and Oba) uses a static permittivity of 17 to 21 by axis. Of the structures in PBEsol, 20 began from random distortions, at charges of +1, 0 and −1. Where PBEsol left other forms near the best there, the lowest few were relaxed in r²SCAN+rVV10 too. That stage found no clearly lower state that is counted. Since the first supercell's size can decide between close structures, one more of them, at a charge of −1, was relaxed in r²SCAN+rVV10 in a larger one too. For the charge −1 such a structure lies 0.11 eV (7% of HSE06's gap) below the earlier choice there, and about level with it in the first supercell. It takes that one's place in both cells. A structure that was replaced didn't go on to the hybrids, in which it could be the lower.", "At a charge of −1 the extra electrons spread widely from each of the search's usual starting structures that settled in PBEsol, whose conduction band lies too low. So four distorted starting structures were relaxed again at a k-point where that band lies 0.52 eV higher. None gave a settled structure with those electrons localised in the gap. A DX centre isn't ruled out.", "Only the nearest neighbours are listed, so longer bonds may be left out.", "Every value leaves out spin–orbit coupling, which in r²SCAN+rVV10 hardly changes the host's gap.", "The host was relaxed with its symmetry kept. On a coarser k-mesh that both codes took, VASP's gap with the supercell's PAW files differs from our DFT code's in HSE06 by +0.005 eV (+0.3%), and in DD-RSH-CAM by +0.045 eV (+2.9%). The conduction-band bottom is set by our DFT code's gap, so depths below it from VASP's cells would change by as much against VASP's own.", "DD-RSH-CAM's share of exact exchange comes from the electronic permittivity in r²SCAN, and wasn't made self-consistent. Fitted to the screening in the random-phase approximation on r²SCAN's bands, its inverse range is 1.26 Å⁻¹.", "The search can still miss a lower structure. In 91 settled defects of a random sample, twelve further random starting structures at each charge that they held lowered the least energy at some Fermi level by over 0.1 eV in 11, in r²SCAN's first supercell. The median of those falls was 0.4 eV (17% of the gap), and the largest 1.9 eV. Counting unstable charges too, 27 of 424 states fell by over 0.1 eV. This record's values include no such further random structures.", "To scale any error here, 0.1 eV is 6.2% of this crystal's gap in HSE06. The tests and other runs of ours that the methods' notes cite mostly used earlier builds of the programs."], "on r²SCAN+rVV10": ["Aligned by the mean electrostatic potential, HSE06's valence-band top lies 0.19 eV below r²SCAN+rVV10's, and its conduction-band bottom 0.19 eV above r²SCAN+rVV10's, whose gap is 1.24 eV with the supercell's settings. Unless it is said below, a deep level stays put while those edges move, so its depth changes by that edge's shift.", "With r²SCAN+rVV10, VASP also relaxed the states that are stable or nearly so in a larger supercell, of 144 atoms whose images lie 15.3 Å apart, and corrected them likewise. That changed their energies by −0.01 eV at +1 and +0.05 eV at 0. In that cell they and the perfect crystal were last relaxed with four k-points in place of one, which by itself changed their energies by up to 0.01 eV, except that a state with a trapped or a widely spread carrier kept one, and takes that change from a state without it. The results include those changes, while the structures are the first cell's. Any other charge takes the change of the nearest one that was repeated, or of that one's earlier structure where the larger cell chose another. Counting from the valence-band top, and with the structures that the larger cell chose, the first cell alone gave (+1/0) at 1.52 eV.", "At a charge of 0 the electron has a wide orbital made of the band's own states, so that electron's energy is counted from the conduction-band bottom, and moves with it from r²SCAN to HSE06.", "At a charge of +1, it has 3 Ge at 2.65 to 3.10 Å, where Se had 3 Ge at 2.55 Å. At a charge of 0, with one unpaired electron and 31% of the atoms' spin on four Ge, it has 3 Ge at 2.65 to 3.07 Å, where Se had 3 Ge at 2.55 Å.", "These energies put the crystal 27 meV per atom above its competing phases of other formulas, which is within the functional's error, so it is taken as level with them, which narrows the chemical potentials' range or fixes them.", "These further numbers aren't settled. A state at a charge of −1 isn't counted, since a carrier is too loosely held for this method to be trusted on its energy. If it is counted, then by r²SCAN+rVV10's own states, at +1, 0 and −1, (0/−1) lies 0.01 eV below the conduction-band bottom. A carrier in a wide orbital is counted from its band edge there, and moves with it from r²SCAN to HSE06. The energy of so spread an electron depends on the cell. At its one k-point, the perfect crystal's lowest empty level lies 0.11 eV above the conduction-band bottom.", "Br₂ is taken as no richer than at 1000 K and 1 bar, and all else is at 0 K.", "The level (+1/0) is probably shallow, since nearly all of its depth is the correction for the cell's size.", "The chemical potentials rest on energies at 0 K in r²SCAN+rVV10, by our DFT code, of the elements, the host and any competing phases, each relaxed within its symmetry and searched for lower magnetic states in small cells. Those phases were picked from lists of known and predicted crystals by earlier calculations and learned potentials' estimates, so one may have been missed. Unmeasured cells that seem to be only the host with a little of the guest weren't counted."], "on HSE06": ["Our DFT code then relaxed the perfect cell and three of the defect's structures in HSE06, on the same lattice but without dispersion forces. The perfect cell's atoms moved by up to 0.02 Å, which gained 0.02 eV, and the defect's structures were given the same moves beforehand. The valence-band top and the gap of 1.64 eV are HSE06's by our DFT code for the crystal's own cell, whose atoms were relaxed likewise, but on a k-mesh and with its symmetry kept. That widened the gap by 0.02 eV.", "At each structure's end our DFT code searched for a lower electronic state, with the net spin free. The atoms were held in that search, so it can miss a state that is lower only once they have moved. For the states that count it found none more than 0.03 eV lower.", "With r²SCAN+rVV10, VASP also relaxed the states that are stable or nearly so in a larger supercell, of 144 atoms whose images lie 15.3 Å apart, and corrected them likewise. That changed their energies by −0.01 eV at +1 and +0.05 eV at 0. In that cell they and the perfect crystal were last relaxed with four k-points in place of one, which by itself changed their energies by up to 0.01 eV, except that a state with a trapped or a widely spread carrier kept one, and takes that change from a state without it. HSE06 wasn't run in that cell, and its energies at those charges are given the same changes. Any other charge takes the change of the nearest one that was repeated, or of that one's earlier structure where the larger cell chose another.", "As the Fermi level rises through the gap, the defect's charge goes from +1 to −1. (+1/−1) lies 1.48 eV above the valence-band top and 0.15 eV below the conduction-band bottom. It takes more than one electron at once, but there the charge 0 lies 0.03 eV higher, so near that a negative U isn't shown.", "Counting from the valence-band top, the study from r²SCAN+rVV10's energies, in HSE06's gap of 1.62 eV on r²SCAN's structure, has (+1/0) at 1.58 eV.", "At a charge of +1, it has 3 Ge at 2.65 to 3.12 Å, where Se had 3 Ge at 2.54 Å. At a charge of −1, it has 1 Ge at 2.52 Å, where Se had 3 Ge at 2.54 Å (of which 2 Ge are now 3.08 to 3.26 Å away).", "The defect's own relaxation in HSE06 gained 0.01 eV at +1, 0.01 eV at 0 and 0.02 eV at −1.", "The following capture's numbers are only for information, and aren't settled, since one of its two states isn't counted as stable. At a charge of −1 the defect can capture a hole from the valence-band top, which frees 1.45 eV. The atoms then move, by 7.8 amu^½ Å in mass-weighted distance, and give 0.46 eV to phonons, so the emission peaks at 1.00 eV. Of that relaxation, 0.05 eV is the correction for the cell's size, mostly for the ions' polarisation beyond it. The motion and its forces are only those within the cell. By the forces that set off that motion, the phonons' mean energy is 15 meV, and so the Huang–Rhys factor is 32. That makes the band 0.19 eV wide at half its height in the cold, and 0.37 eV at 300 K. The two states' parabolas cross 0.54 eV up, which is the classical barrier to capture without light. Any error in HSE06's gap passes into these energies. This capture is at the level (0/−1), 1.45 eV above the valence-band top and 0.18 eV below the conduction-band bottom. That isn't among the levels above, since the state at a charge of 0 misses being stable by 0.03 eV where it comes nearest. In that state, with one unpaired electron and 30% of the atoms' spin on five Ge, it has 3 Ge at 2.65 to 3.07 Å, where Se had 3 Ge at 2.54 Å."], "on DD-RSH-CAM": ["Our DFT code then relaxed the perfect cell and three of the defect's structures in DD-RSH-CAM, on the same lattice but without dispersion forces. The perfect cell's atoms moved by up to 0.01 Å, which gained 0.01 eV, and the defect's structures were given the same moves beforehand. The valence-band top and the gap of 1.57 eV are DD-RSH-CAM's by our DFT code for the crystal's own cell, whose atoms were relaxed likewise, but on a k-mesh and with its symmetry kept. That widened the gap by 0.01 eV. DD-RSH-CAM's share of exact exchange falls from 100% at short range to 9% at long range, which is the inverse of the crystal's electronic permittivity, and is half way between at 0.4 Å.", "A carrier is widely spread in the hybrid. Such an electron's level is less sure. The levels beside a charge of −1 aren't settled.", "A charge of −1 isn't counted, since its last carriers are probably the band's own, which only so small a cell holds near the defect.", "At each structure's end our DFT code searched for a lower electronic state, with the net spin free. The atoms were held in that search, so it can miss a state that is lower only once they have moved. For the states that count it found none more than 0.03 eV lower.", "With r²SCAN+rVV10, VASP also relaxed the states that are stable or nearly so in a larger supercell, of 144 atoms whose images lie 15.3 Å apart, and corrected them likewise. That changed their energies by −0.01 eV at +1 and +0.05 eV at 0. In that cell they and the perfect crystal were last relaxed with four k-points in place of one, which by itself changed their energies by up to 0.01 eV, except that a state with a trapped or a widely spread carrier kept one, and takes that change from a state without it. DD-RSH-CAM wasn't run in that cell, and its energies at those charges are given the same changes. Any other charge takes the change of the nearest one that was repeated, or of that one's earlier structure where the larger cell chose another.", "As the Fermi level rises through the gap, the defect's charge seems to go from +1 to 0, then −1. (+1/0) lies 1.42 eV above the valence-band top and 0.15 eV below the conduction-band bottom. (0/−1) isn't settled, and came out 1.46 eV above the valence-band top and 0.11 eV below the conduction-band bottom.", "Counting from the valence-band top, the study from r²SCAN+rVV10's energies, in HSE06's gap of 1.6 eV, has (+1/0) at 1.58 eV. That puts (+1/0) 0.04 eV below HSE06's conduction-band bottom.", "At a charge of +1, it has 3 Ge at 2.65 to 3.13 Å, where Se had 3 Ge at 2.55 Å. At a charge of 0, with one unpaired electron and 35% of the atoms' spin on seven Ge, it has 3 Ge at 2.65 to 3.09 Å, where Se had 3 Ge at 2.55 Å. At a charge of −1, it has 1 Ge at 2.53 Å, where Se had 3 Ge at 2.55 Å (of which 2 Ge are now 3.10 to 3.25 Å away).", "The defect's own relaxation in DD-RSH-CAM gained 0.01 eV at +1, 0.01 eV at 0 and 0.02 eV at −1. At a charge of 0 and −1 a carrier has a wide orbital, which in so small a cell gains up to 0.15 eV too much by exchange with itself, so it may be bound that much less.", "The following capture's numbers are only for information, and aren't settled, since a carrier has a wide orbital, which so small a cell confines. At a charge of 0 the defect can capture a hole from the valence-band top, which frees 1.42 eV. The atoms then move, by 1.9 amu^½ Å in mass-weighted distance, and give 0.13 eV to phonons, so the emission peaks at 1.30 eV. Of that relaxation, 0.06 eV is the correction for the cell's size, mostly for the ions' polarisation beyond it. The motion and its forces are only those within the cell. They relax too little within the cell for the phonons' energy to be told from noise, but by a classical estimate the band is 0.19 eV wide at half its height at 300 K. As it came, that energy is 21 meV, for a Huang–Rhys factor of 5.9, which is only for information. The two states' parabolas cross 3.3 eV up, which is the classical barrier to capture without light. Any error in DD-RSH-CAM's gap passes into these energies."]}, "run_times": ["HSE06 single point, with a search for lower states, in our DFT code, 2 runs (64 atoms): 176 to 534 s each on 8 vCPUs (AMD EPYC, Intel Xeon).", "HSE06 relaxation, with a search for lower states, in our DFT code, 4 runs (64 atoms): 109 to 1,219 s each on 8 vCPUs (AMD EPYC, Intel Xeon).", "HSE06 band edges of the host in our DFT code, 2 runs (16 atoms): 18 to 26 s each on 16 vCPUs (AMD EPYC).", "HSE06 relaxation of the host's own cell in our DFT code (16 atoms): 64 s on 8 vCPUs (Intel Xeon).", "DD-RSH-CAM single point, with a search for lower states, in our DFT code, 2 runs (64 atoms): 143 to 337 s each on 8 vCPUs (AMD EPYC, Intel Xeon).", "DD-RSH-CAM relaxation, with a search for lower states, in our DFT code, 4 runs (64 atoms): 144 to 1,392 s each on 8 vCPUs (AMD EPYC, Intel Xeon).", "DD-RSH-CAM band edges of the host in our DFT code, 2 runs (16 atoms): 22 to 32 s each on 16 vCPUs (AMD EPYC).", "DD-RSH-CAM relaxation of the host's own cell in our DFT code (16 atoms): 215 s on 8 vCPUs (Intel Xeon).", "HSE06 single point of a reference in our DFT code, 2 runs (3 to 4 atoms): 9 to 17 s each on 8 vCPUs (AMD EPYC).", "r²SCAN+rVV10 single point, with a search for lower states, in our DFT code, 3 runs (64 atoms): 52 to 96 s each on 8 vCPUs (AMD EPYC).", "r²SCAN+rVV10 single point of a reference in our DFT code, 2 runs (3 to 4 atoms): 3 s each on 8 vCPUs (AMD EPYC)."]}